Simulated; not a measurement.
{"formula": "C15H11ClLiN3O4", "space_group": "P-1", "property": "relaxed structure and formation energy", "method": {"name": "r²SCAN+rVV10", "program": "dft", "known_error": "On molecular and organic crystals with hydrogen in our tests, none with a Hubbard U, it put 14 formation energies 0.1 eV per atom below their measured enthalpies, and made volumes 5% too small, on average. Its competing phases and elements may have used any of our builds. Put on one zero, their energies agreed within 0.13 meV per atom in nine of ten, but about one magnetic run in fifty ended in another state."}, "notes": ["The hull is built from a list of measured and predicted phases of these elements, in the same method. Most of those were relaxed by a learned potential and then loosely by DFT, which in a few left the potential's cell as it was.", "The formation energy leaves out zero-point energy, which matters with so much hydrogen.", "The cohesive energy is relative to free atoms, and not to free molecules.", "An organic compound can lie far above the hull and still keep, since its bonds change only over high barriers.", "The groups are judged by their atoms' distances, and leave out bonds to metals.", "A label such as C1 counts that element's sites, in the structure's order.", "Our list of phases has no other structure of this formula, so none was compared.", "In a crystal of molecules, the gap in r²SCAN+rVV10 was typically 35 to 45% narrower than by G₀W₀ in our tests."], "caution": "Some of these results are doubtful; see the notes after them.", "structure": {"cell": {"a": 8.699, "b": 9.076, "c": 10.4, "alpha": 102.85, "beta": 106.19, "gamma": 110.06}, "sites": [["Li", "2i", 0.0397, 0.1562, 0.3808], ["C", "2i", 0.0035, 0.7333, 0.8655], ["C", "2i", 0.0832, 0.6815, 0.9715], ["C", "2i", 0.1299, 0.2017, 0.1292], ["C", "2i", 0.1402, 0.7436, 0.4013], ["C", "2i", 0.1585, 0.6666, 0.7314], ["C", "2i", 0.2029, 0.2054, 0.0259], ["C", "2i", 0.1908, 0.6659, 0.5989], ["C", "2i", 0.2047, 0.6204, 0.9539], ["C", "2i", 0.2419, 0.61, 0.8318], ["C", "2i", 0.2526, 0.685, 0.3584], ["C", "2i", 0.2988, 0.0816, 0.235], ["C", "2i", 0.3011, 0.599, 0.5611], ["C", "2i", 0.3281, 0.1426, 0.0292], ["C", "2i", 0.3327, 0.6093, 0.4392], ["C", "2i", 0.3775, 0.0796, 0.1355], ["O", "2i", 0.1388, 0.0893, 0.6941], ["O", "2i", 0.2578, 0.1773, 0.5308], ["O", "2i", 0.4008, 0.3404, 0.778], ["O", "2i", 0.4081, 0.08, 0.6941], ["N", "2i", 0.0442, 0.7279, 0.7505], ["N", "2i", 0.1087, 0.7347, 0.5183], ["N", "2i", 0.1775, 0.1402, 0.2325], ["H", "2i", 0.0531, 0.6908, 0.0663], ["H", "2i", 0.0726, 0.8016, 0.3402], ["H", "2i", 0.1637, 0.2549, 0.9433], ["H", "2i", 0.2721, 0.5817, 0.0351], ["H", "2i", 0.278, 0.6998, 0.2649], ["H", "2i", 0.3335, 0.5591, 0.8163], ["H", "2i", 0.3362, 0.036, 0.3214], ["H", "2i", 0.3609, 0.5396, 0.6258], ["H", "2i", 0.3862, 0.144, 0.9497], ["H", "2i", 0.4192, 0.5601, 0.408], ["H", "2i", 0.4754, 0.0304, 0.1435], ["Cl", "2i", 0.3026, 0.1715, 0.6747]], "relaxed_in": "r²SCAN+rVV10", "before_relaxation": {"source": "a measured one from the Crystallography Open Database", "space_group": "P-1", "cell": {"a": 8.633, "b": 9.678, "c": 10.59, "alpha": 103.25, "beta": 108.44, "gamma": 108.81}, "sites": [["Li", "2i", 0.0299, 0.1584, 0.3841], ["C", "2i", 0.0047, 0.7316, 0.8585], ["C", "2i", 0.0793, 0.6765, 0.962], ["C", "2i", 0.126, 0.1995, 0.1396], ["C", "2i", 0.1576, 0.7479, 0.4143], ["C", "2i", 0.1623, 0.6645, 0.7328], ["C", "2i", 0.1971, 0.1933, 0.0388], ["C", "2i", 0.1978, 0.6643, 0.6037], ["C", "2i", 0.1991, 0.6154, 0.9482], ["C", "2i", 0.2405, 0.6068, 0.8322], ["C", "2i", 0.2622, 0.6838, 0.3708], ["C", "2i", 0.2896, 0.0805, 0.2488], ["C", "2i", 0.3004, 0.5925, 0.5639], ["C", "2i", 0.3165, 0.1263, 0.0448], ["C", "2i", 0.3329, 0.6044, 0.4462], ["C", "2i", 0.3641, 0.0681, 0.1506], ["O", "2i", 0.1258, 0.0776, 0.6886], ["O", "2i", 0.2509, 0.2055, 0.5576], ["O", "2i", 0.3735, 0.3234, 0.8041], ["O", "2i", 0.4115, 0.1067, 0.7049], ["N", "2i", 0.0485, 0.7265, 0.7471], ["N", "2i", 0.1247, 0.7396, 0.5286], ["N", "2i", 0.1721, 0.1432, 0.2446], ["H", "2i", 0.0485, 0.6809, 0.039], ["H", "2i", 0.1073, 0.7996, 0.3615], ["H", "2i", 0.1646, 0.234, 0.9683], ["H", "2i", 0.252, 0.5799, 0.0171], ["H", "2i", 0.2841, 0.6943, 0.2922], ["H", "2i", 0.3191, 0.5635, 0.8205], ["H", "2i", 0.3234, 0.0431, 0.3215], ["H", "2i", 0.3461, 0.5378, 0.6154], ["H", "2i", 0.3646, 0.1204, 0.9777], ["H", "2i", 0.4023, 0.5587, 0.4183], ["H", "2i", 0.4439, 0.0218, 0.1563], ["Cl", "2i", 0.2904, 0.1776, 0.6876]]}}, "values": {"formation_energy_eV_per_atom": -0.102, "energy_above_hull_meV_per_atom": 471, "cohesive_energy_eV_per_atom": 4.96, "band_gap_eV": 2.94, "gap_is_direct": false, "least_direct_gap_eV": 2.99, "density_g_per_cm3": 1.63, "volume_Å3_per_atom": 9.9, "magnetic_order": "none", "covalent_groups_of_non_metals_per_formula_unit": {"C15H11N3": 1, "ClO4": 1}, "dimensions_of_bonding": 0, "is_polar": false, "nearest_neighbours_Å": {"C–H": 1.08, "C–N": 1.33, "O–Cl": 1.44, "Li–O": 2.01}, "neighbours": {"Li": "2 O at 2.01 and 2.04 Å and 3 N (1 at 2.03, 1 at 2.21 and 1 at 2.22 Å)", "C1, C3, C5 and C7": "1 N at 1.33 to 1.35 Å and 2 C at 1.39 to 1.48 Å", "C2, C6, C8, C9, C10, C12, C13, C14 and C15": "1 H at 1.08 to 1.09 Å and 2 C at 1.39 to 1.40 Å (C–C–C 118 to 120°)", "C4 and C11": "1 H at 1.09 Å, 1 N at 1.33 Å and 1 C at 1.39 Å (N–C–C 123°)", "O1 and O2": "1 Cl at 1.46 Å and 1 Li at 2.01 to 2.04 Å", "O3 and O4": "1 Cl at 1.44 to 1.45 Å", "N1, N2 and N3": "2 C at 1.33 to 1.35 Å (118 to 120° apart) and 1 Li at 2.03 to 2.22 Å", "H1, H2, H3, H4, H5, H6, H7, H8, H9, H10 and H11": "1 C at 1.08 to 1.09 Å", "Cl": "4 O (1 at 1.44, 1 at 1.45 and 2 at 1.46 Å)"}, "lowest_mixture_of_other_formulas": [{"formula": "C", "share_of_atoms": 0.386}, {"formula": "NH4CH2O2N", "space_group": "Ibam", "share_of_atoms": 0.236, "formation_energy_eV_per_atom": -0.731, "structure_is_from": "the Materials Project"}, {"formula": "NH4Cl", "space_group": "P-43m", "share_of_atoms": 0.171, "formation_energy_eV_per_atom": -0.706, "structure_is_from": "the Materials Project"}, {"formula": "(NH4)2CO3·H2O", "space_group": "Pnma", "share_of_atoms": 0.121, "formation_energy_eV_per_atom": -0.855, "structure_is_from": "OQMD"}, {"formula": "Li2CO3", "space_group": "C2/c", "share_of_atoms": 0.086, "formation_energy_eV_per_atom": -2.05, "structure_is_from": "the Materials Project"}], "energy_above_that_mixture_meV_per_atom": 471}, "measured": ["Measured at 173 K: a = 8.633 Å, b = 9.678 Å, c = 10.590 Å, α = 103.25°, β = 108.44° and γ = 108.81° (Inorganic Chemistry, 2013; COD 4336740). The relaxed volume is 6.2% smaller. In the measured cell, the relaxed fractional coordinates put the farthest atom 0.46 Å from its measured place."], "notes_on_the_results": {"notes": ["DFT reaches this structure both by itself and after a learned potential has taken the relaxation's first steps. No distortion of lower symmetry was looked for, except any that an order of spins or orbitals brings, so the crystal may be unstable against one.", "The crystal's relaxation moved far from the starting structure.", "Its volume ends 6% smaller and its cell's b ends 6% shorter than in the measured structure from which it began. The calculation leaves out thermal and zero-point expansion.", "Through its 2 O and 3 N, Li shares corners with 2 Cl. Through its 4 O, Cl shares corners with 2 Li. That count leaves out C.", "The strongest bonds, judged by their lengths, form separate Li₂C₃₀O₈N₆H₂₂Cl₂ groups, and the shortest contact between those is O–H at 2.24 Å. Between atoms other than H it is C–O at 3.14 Å.", "The formation energy is relative to bcc Li, graphite, O₂ molecules, N₂ molecules, H₂ molecules and Cl₂ molecules.", "No moments survive from a start with parallel spins.", "The band gap is indirect, from the zone-boundary point k = (0.5, 0, −0.5) to a point near k = (0.3, −0.47, 0.42). The least direct gap lies at a point near k = (0.35, 0.28, −0.48). Here k is in the reciprocal axes of the conventional cell."]}, "run_times": {"relaxation_and_ground_state": ["The learned potential PET-MAD, first guess at the structure, which DFT may not use (70 atoms): 52 s on 4 vCPUs (AMD EPYC).", "r²SCAN+rVV10 single point, 2 runs (70 atoms, 12 k-points, spin-polarised): 13 to 24 s each on 16 vCPUs (Intel Xeon).", "r²SCAN+rVV10 relaxation, 5 runs (70 atoms): from 18 s (18 k-points, 2 steps) to 73 s (12 k-points, 15 steps) on 16 vCPUs (Intel Xeon), summing to 3.9 min.", "r²SCAN+rVV10 single point with band energies, 3 runs (70 atoms, 18 k-points): from 13 s (bands at 15 k-points) to 57 s (bands at 52 k-points) on 16 vCPUs (Intel Xeon), summing to 1.9 min.", "Together these used 1.8 vCPU-hours."]}}